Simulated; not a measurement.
{"formula": "ZrCoRhSi2", "space_group": "I-4m2", "property": "relaxed structure and formation energy", "method": {"name": "r²SCAN", "program": "dft", "known_error": "On magnetic metals in our tests, it missed measured formation enthalpies by 0.08 eV per atom and volumes by 2% on average. Its competing phases and elements may have used any of our builds. Put on one zero, their energies agreed within 0.13 meV per atom in nine of ten, but about one magnetic run in fifty ended in another state."}, "notes": ["A learned potential took the relaxation's first steps, and DFT finished it. No distortion of lower symmetry was looked for, except any that an order of spins or orbitals brings, so the crystal may be unstable against one.", "The hull is built from a list of measured and predicted phases of these elements, in the same method. Most of those were relaxed by a learned potential and then loosely by DFT, which in a few left the potential's cell as it was.", "In our tests the cohesive energies of 22 transition metals missed by 0.4 eV per atom on average, and a compound carries its elements' errors in proportion.", "The states at the Fermi level are averaged over about 0.1 eV.", "Our list of phases has no other structure of this formula, so none was compared.", "r²SCAN puts the magnetic metals Cr, Fe and Co too low in energy beside many of their compounds, so one that has been made can seem unstable, most of all where that element is among its competing phases. In our tests, the formation energies of CoSb, Co₂P, Zr₂Co, HfCo₂, FeGe, FeSi and Cr₃Si lay about 0.1 to 0.2 eV per atom above measured ones, but those of Pt's alloys with Cr or Fe (CrPt₃, FePt, FePt₃ and Fe₃Pt) lay about as far below."], "caution": "Some of these results are doubtful; see the notes after them.", "values": {"formation_energy_eV_per_atom": -0.879, "energy_above_hull_meV_per_atom": 20, "cohesive_energy_eV_per_atom": 5.92, "band_gap_eV": 0.0, "states_at_fermi_level_per_eV_per_atom": 0.37, "unenhanced_sommerfeld_coefficient_mJ_per_K2_per_mol_of_atoms": 0.86, "density_g_per_cm3": 7.15, "volume_Å3_per_atom": 14.35, "magnetic_order": "antiferromagnetic", "kind_of_order_is_decided_in_this_method": true, "net_moment_μB_per_formula_unit": 0.0, "dimensions_of_bonding": 3, "is_polar": false, "nearest_neighbours_Å": {"Co–Si": 2.31, "Rh–Si": 2.31, "Zr–Si": 2.94}, "neighbours": {"Zr": "8 Si at 2.94 Å, 4 Co at 3.11 Å and 4 Rh at 3.11 Å", "Co": "4 Si at 2.31 Å, 4 Rh at 2.70 Å and 4 Zr at 3.11 Å [distorted cuboctahedron]", "Rh": "4 Si at 2.31 Å, 4 Co at 2.70 Å and 4 Zr at 3.11 Å [distorted cuboctahedron]", "Si": "2 Co at 2.31 Å, 2 Rh at 2.31 Å, 1 Si at 2.33 Å and 4 Zr at 2.94 Å"}, "shortest_distances_of_other_pairs_Å": {"Zr–Zr": 3.82, "Co–Co": 3.82, "Rh–Rh": 3.82}, "lowest_mixture_of_other_formulas": [{"formula": "ZrCo2Si2", "space_group": "I4/mmm", "share_of_atoms": 0.5, "formation_energy_eV_per_atom": -0.744, "structure_is_from": "the Materials Project"}, {"formula": "ZrRh2Si2", "space_group": "I4/mmm", "share_of_atoms": 0.5, "formation_energy_eV_per_atom": -1.053, "structure_is_by_analogy": true}], "energy_above_that_mixture_meV_per_atom": 20}, "structure": {"cell": {"a": 3.822, "c": 9.825}, "sites": [["Zr", "2a", 0, 0, 0], ["Co", "2c", 0, 0.5, 0.25], ["Rh", "2d", 0, 0.5, 0.75], ["Si", "4e", 0, 0, 0.3813]], "relaxed_in": "r²SCAN", "before_relaxation": {"source": "a calculated one from the Open Quantum Materials Database", "space_group": "I-4m2", "cell": {"a": 3.834, "c": 9.899}, "sites": [["Zr", "2a", 0, 0, 0], ["Co", "2c", 0, 0.5, 0.25], ["Rh", "2d", 0, 0.5, 0.75], ["Si", "4e", 0, 0, 0.3821]]}}, "notes_on_the_results": {"notes": ["The formation energy is relative to ω-Zr (lower in r²SCAN than its usual form), ferromagnetic fcc Co (lower in r²SCAN than its usual form), fcc Rh and diamond Si.", "Only some starts reach its moments, and DFT often gives such a metal moments that the real one lacks, so this one's may not be real."]}, "run_times": {"relaxation_and_ground_state": ["The learned potential PET-OMat, first guess at the structure, which DFT may not use (5 atoms): 10 s on 4 vCPUs (AMD EPYC).", "r²SCAN single point, 11 runs: from 5 s (5 atoms, 512 k-points, light settings) to 28 s (10 atoms, 256 k-points, spin-polarised, light settings) on 4 vCPUs (AMD EPYC), summing to 2.3 min.", "r²SCAN single point, 2 runs (10 atoms, spin-polarised): 14 s (288 k-points, light settings) and 33 s (800 k-points) on 16 vCPUs (AMD EPYC).", "r²SCAN relaxation, 2 runs (5 atoms, 512 k-points, 6 steps): 10 to 13 s each on 4 vCPUs (AMD EPYC).", "r²SCAN relaxation, 2 runs: 9 s (5 atoms, 1,600 k-points, 3 steps) and 23 s (10 atoms, 288 k-points, spin-polarised, 6 steps) on 16 vCPUs (AMD EPYC).", "r²SCAN single point with band energies (10 atoms, 800 k-points, bands at 451 k-points, spin-polarised): 64 s on 16 vCPUs (AMD EPYC).", "Together these used 50 vCPU-minutes."]}}